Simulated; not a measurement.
{"formula": "Sr2Pt2Sn3", "space_group": "C2/m", "property": "orbital make-up of the electronic states", "method": {"name": "r²SCAN, with Löwdin's projections of the states", "program": "our DFT code", "known_error": "In our tests on 61 crystals, our DFT code and VASP agreed within 0.05 eV on a centre and 1 point on a share nine times in ten, but another choice of orbitals often changes a share by 10 to 60% of itself, and typically moves a centre by 0.1 eV, or by 0.3 for an early metal's d and 0.7 for a metal's p."}, "notes": ["Our DFT code projects the states on free atoms' orbitals, made orthogonal by Löwdin's method, and our own script averages over energy, so counts and shares are approximate.", "A shell's centre is the mean energy of the middle 80% of its filled states, over all its element's atoms, and its marks are the means around their 10% and 90% points. Its count includes its share of the bonds, so a formally empty shell has one too.", "Energies are from the Fermi level, and states are counted down to −12 eV, or −17 for Sn 5s and Sn 5p. A shell may have gaps between its marks, so its centre is a mean and needn't be a level. Weight in a distant band can pull a mark far out, and the centre too.", "Densities of states are of both spins, and are converged to about 5%, except beside narrow peaks and in dips. Those at the Fermi level are averaged over about 0.1 eV, so beside a steep edge they take in its tail.", "The rest of the states lies in shells that aren't named, such as most elements' outer s, or in no orbital, as between the atoms. Most metals' empty p shells aren't projected on, so their neighbours' counts and shares take in part of that weight.", "The empty d shell of Sr is projected on for the shares, and not for the counts.", "The d shell of Sr is wide enough to take in part of the neighbours' states, so its weight at the Fermi level can be too high.", "These states are calculated without spin–orbit coupling, which would split Pt 5d and Sn 5p."], "structure": {"cell": {"a": 11.501, "b": 4.38, "c": 7.793, "beta": 116.57}, "sites": [["Sr", "4i", 0.3547, 0, 0.2123], ["Pt", "4i", 0.3594, 0, 0.7683], ["Sn", "2a", 0, 0, 0], ["Sn", "4i", 0.1294, 0, 0.4446]], "relaxed_in": "r²SCAN", "starting_structure": "a calculated one from the Alexandria database"}, "values": {"filled_shells": {"Pt 5d": {"electrons_per_atom": 9.2, "centre_eV": -3.45, "lower_mark_eV": -4.8, "upper_mark_eV": -2.1}, "Sn 5s": {"electrons_per_atom": 1.6, "centre_eV": -7.55, "lower_mark_eV": -9.9, "upper_mark_eV": -2.2}, "Sn 5p": {"electrons_per_atom": 3.0, "centre_eV": -3.11, "lower_mark_eV": -6.6, "upper_mark_eV": -0.6}}, "states_at_the_fermi_level_per_eV_per_atom": 0.46, "mean_states_per_eV_per_atom_in_ranges_from_the_fermi_level": {"−1.5 to 0 eV": 0.47, "−0.3 to 0 eV": 0.42, "0 to 0.3 eV": 0.44, "0 to 1.5 eV": 0.46}, "shares_at_the_fermi_level_percent": {"Sn 5p": 38, "Sr 4d": 30, "Pt 5d": 14, "Sn 5s": 5, "the rest": 14}, "states_at_the_fermi_level_per_eV_per_atom_of_its_element": {"Sr 4d": 0.49, "Pt 5d": 0.22, "Sn 5s": 0.054, "Sn 5p": 0.41}}, "ground_state": {"method": "r²SCAN", "program": "our DFT code", "energy_above_hull_meV_per_atom": 114, "magnetic_order": "none"}, "notes_on_the_results": {"notes": ["Within 1.5 eV of the Fermi level the density of states, per eV and atom and averaged over about 0.1 eV, is highest (0.60) at −1.15 eV. Within 1.5 eV of the Fermi level it is lowest (0.37) at the lower end of that range."]}, "run_times": {"this_property": ["Our DFT code, r²SCAN single point with density of states, 2 runs (7 atoms, 9×9×9 k-mesh, 17×17×17 k-mesh for the density of states): 65 to 75 s each on 16 vCPUs (AMD EPYC).", "Of these, the runs added for the analysis of the shells (methods run: r²SCAN) used 20 vCPU-minutes.", "Of these, the runs added for the analysis of the Fermi level (methods run: r²SCAN) used 17 vCPU-minutes.", "A calculation may also rest on runs that weren't added for it."]}}